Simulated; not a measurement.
{"formula": "Mg6Cu2Zn", "space_group": "Immm", "property": "electric field gradients and quadrupole couplings", "method": {"name": "r²SCAN", "program": "dft", "known_error": "In our tests on 74 crystals, 83 quadrupole couplings of various elements lay typically 10% from the measured ones, and within 25% four times in five, though small ones can be far off."}, "notes": ["The gradients are for atoms at rest. Vzz is the tensor's principal value of largest size. A coupling is the size of eQVzz/h, for the isotope's tabulated quadrupole moment Q (Stone, IAEA, INDC(NDS)-0833, 2021). A site's number counts its element's sites in the structure's order."], "caution": "Some of these results are doubtful; see the notes after them.", "values": {"sites": {"Mg1": {"Vzz_1e21_V_per_m2": -0.37, "asymmetry": 0.47, "isotope": "25Mg", "quadrupole_coupling_size_MHz": 1.8, "highest_NQR_line_MHz": 0.519}, "Mg2": {"Vzz_1e21_V_per_m2": 1.3, "asymmetry": 0.3, "isotope": "25Mg", "quadrupole_coupling_size_MHz": 6.24, "highest_NQR_line_MHz": 1.84}, "Mg3": {"Vzz_1e21_V_per_m2": -1.89, "asymmetry": 0.05, "isotope": "25Mg", "quadrupole_coupling_size_MHz": 9.1, "highest_NQR_line_MHz": 2.73}, "Cu1": {"Vzz_1e21_V_per_m2": 2.31, "asymmetry": 0.17, "Vzz_axis": "along c", "isotope": "63Cu", "quadrupole_coupling_size_MHz": 12.3, "highest_NQR_line_MHz": 6.17}, "Cu2": {"Vzz_1e21_V_per_m2": -1.12, "asymmetry": 0.58, "Vzz_axis": "along c (towards a neighbouring Cu)", "isotope": "63Cu", "quadrupole_coupling_size_MHz": 5.95, "highest_NQR_line_MHz": 3.14}, "Zn1": {"Vzz_1e21_V_per_m2": -4.5, "asymmetry": 0.89, "isotope": "67Zn", "quadrupole_coupling_size_MHz": 13.3, "highest_NQR_line_MHz": 3.58}, "Zn2": {"Vzz_1e21_V_per_m2": -2.35, "asymmetry": 0.82, "isotope": "67Zn", "quadrupole_coupling_size_MHz": 6.95, "highest_NQR_line_MHz": 1.89}}}, "structure": {"cell": {"a": 8.182, "b": 8.612, "c": 9.487}, "sites": [["Mg", "8l", 0, 0.1979, 0.1671], ["Mg", "8m", 0.3065, 0, 0.2493], ["Mg", "8n", 0.3129, 0.2857, 0], ["Cu", "4e", 0.1713, 0, 0], ["Cu", "4i", 0, 0, 0.3739], ["Zn", "2b", 0, 0.5, 0.5], ["Zn", "2d", 0.5, 0, 0.5]], "relaxed_in": "r²SCAN", "starting_structure": "a calculated one from the Alexandria database"}, "ground_state": {"method": "r²SCAN", "program": "dft", "energy_above_hull_meV_per_atom": 36, "magnetic_order": "none"}, "notes_on_the_results": {"notes": ["At Cu1, a coarser mesh of k-points changes the gradient by 8%.", "At Cu2, a coarser mesh of k-points changes the gradient by 15%.", "By Löwdin's projections, Cu1's d orbitals hold 9.86 electrons, and dxy + dx²−y² − (dxz + dyz)/2 − dz² is −0.01, with z along the axis of Vzz; Cu2's d orbitals hold 9.87 electrons, and dxy + dx²−y² − (dxz + dyz)/2 − dz² is +0.01, with z along the axis of Vzz. These counts move charge from anions to cations, so they compare only between sites with like neighbours, and to about 0.03 electron. A positive imbalance makes Vzz more positive, but uneven p orbitals, which aren't counted, often outweigh it.", "At Mg1, Mg2, Mg3, Zn1 and Zn2, a coarser mesh of k-points may change the gradient by up to a quarter, or by 0.04 × 10²¹ V/m² where it is small.", "Where the asymmetry is near 1, Vzz's sign and axis say little."]}, "run_times": {"this_property": ["r²SCAN single point with electric field gradients, 2 runs (18 atoms): 26 s (288 k-points) and 32 s (576 k-points) on 16 vCPUs (Intel Xeon).", "r²SCAN single point (18 atoms, 288 k-points): 45 s on 16 vCPUs (Intel Xeon).", "Together these used 27 vCPU-minutes."]}}